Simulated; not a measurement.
{"formula": "Tl2CeGeSe4", "space_group": "P2/m", "property": "Bader charges", "method": {"name": "r²SCAN+rVV10, with Bader's analysis of the density", "program": "our DFT code", "known_error": "In our tests on over 100 crystals, our DFT code's and VASP's mean charges of an element differed by 0.01 e in the median, and by about 0.3 e at most, in perchlorates, where our DFT code's match a calculation with all the electrons."}, "notes": ["Sites are numbered by element in the order of the structure's list, and are given only where an element's atoms differ by 0.05 e or more.", "A Bader charge is not an oxidation state: in a salt it's usually smaller, and in an alloy it also counts how the atoms share the space.", "Our own script averages the atoms' charges, and gives any maximum of the density on a bond between two like atoms of a non-metal or metalloid to those atoms.", "The values leave out spin–orbit coupling.", "The remaining notes are on the crystal's structure and ground state.", "r²SCAN leaves the 4f electron of trivalent Ce at the Fermi level, which can make an insulator a metal. A partly filled 4f shell has several states in r²SCAN, and a calculation can end in one that is up to 0.1 eV per atom above the lowest.", "The ground state's two gaps alone don't show whether spin–orbit coupling has inverted the bands.", "With spin–orbit coupling a gap in r²SCAN+rVV10 is usually too narrow, unless the bands are inverted, so it needn't be nearer the real one than the gap without."], "caution": "The crystal's structure or ground state is in some doubt; see the notes after the results.", "structure": {"cell": {"a": 7.188, "b": 4.175, "c": 7.854, "beta": 107.42}, "sites": [["Tl", "1a", 0, 0, 0], ["Tl", "1e", 0.5, 0.5, 0], ["Ce", "1f", 0, 0.5, 0.5], ["Ge", "1g", 0.5, 0, 0.5], ["Se", "2m", 0.2386, 0, 0.7054], ["Se", "2n", 0.2648, 0.5, 0.2986]], "relaxed_in": "r²SCAN+rVV10", "starting_structure": "a calculated one from the Alexandria database"}, "values": {"mean_charges_e": {"Tl": 0.54, "Ce": 1.8, "Ge": 0.77, "Se": -0.91}, "charges_of_unlike_sites_e": {"Se1": -0.96, "Se2": -0.87}, "mean_basin_volumes_Å3": {"Tl": 30.5, "Ce": 19.7, "Ge": 18.6, "Se": 31.4}}, "ground_state": {"method": "r²SCAN+rVV10", "program": "our DFT code", "energy_above_hull_meV_per_atom": 74, "magnetic_order": "none"}, "notes_on_the_results": {"notes": ["The remaining notes are on the crystal's structure and ground state.", "In r²SCAN+rVV10, a gap as narrow as this crystal's is often half the real one, or less.", "Its Ce comes out tetravalent, with no moment, which is doubtful in a compound without N, O, F or Cl: in our tests Ce was trivalent in all 30 such compounds that had a gap and a measured structure, though most of their formulas ask for that. So the real crystal, if it exists, may have moments on Ce, and then a narrower gap or none, whatever the method's usual error."]}, "run_times": {"this_property": ["Our DFT code, r²SCAN+rVV10 single point with Bader charges (8 atoms, 168 k-points): 61 s on 4 vCPUs (Intel Xeon)."]}}